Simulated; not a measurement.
{"formula": "HfZr3Bi4", "space_group": "Pmmn", "property": "plasma frequency and Fermi velocity", "method": {"name": "r²SCAN+rVV10", "program": "The DFT code and BoltzTraP2 26.3.1", "known_error": "In our tests on 28 metals, its plasma frequencies missed the measured ones by 13% in the median and were mostly too high, most of all in the magnets Fe and FeSn, at 1.7 and 2.6 times the measured."}, "notes": ["BoltzTraP2 interpolated the bands from 1620 irreducible k-points. The sums over the Fermi surface are at 300 K, without spin–orbit coupling. The plasma frequency is Drude's, unscreened. All electrons are taken to have one mean free path λ, which isn't calculated. Correlations that make electrons heavier are left out."], "values": {"plasma_frequency_eV": 4.04, "rms_fermi_velocity_1e5_m_per_s": 5.39, "resistivity_times_mean_free_path_1e-16_ohm_m2": 17.6, "lowest_plasma_frequency_eV": 2.63, "highest_plasma_frequency_eV": 4.71, "resistivity_times_mean_free_path_along_best_axis_1e-16_ohm_m2": 13.5, "resistivity_times_mean_free_path_along_worst_axis_1e-16_ohm_m2": 35.6}, "structure": {"origin_choice": 2, "cell": {"a": 5.606, "b": 11.211, "c": 6.434}, "sites": [["Hf", "2a", 0.25, 0.25, 0.1479], ["Zr", "2b", 0.25, 0.75, 0.1534], ["Zr", "4e", 0.25, 0.5002, 0.8478], ["Bi", "2a", 0.25, 0.25, 0.6796], ["Bi", "2b", 0.25, 0.75, 0.6811], ["Bi", "4e", 0.25, 0.0013, 0.3196]], "relaxed_in": "r²SCAN+rVV10", "starting_structure": "a calculated one from the Alexandria database"}, "ground_state": {"method": "r²SCAN+rVV10", "program": "dft", "energy_above_hull_meV_per_atom": 60, "magnetic_order": "none"}, "notes_on_the_results": {"notes": ["The plasma frequency is 4.71 eV along a, 4.47 along b and 2.63 along c, with a root mean square of 4.04. On their own k-mesh, these sums have 0.54 states per eV and atom at the Fermi level.", "The resistivity times λ is 13.5 × 10⁻¹⁶ Ω m² along a, 14.6 along b and 35.6 along c, with a harmonic mean of 17.6."]}, "run_times": {"this_property": ["r²SCAN+rVV10 single point with band energies, 10 runs (16 atoms, 108 k-points): from 11 s (bands at 42 k-points) to 94 s (bands at 810 k-points) on 16 vCPUs, summing to 8.8 min.", "BoltzTraP2, band interpolation and Boltzmann transport, 5 runs (16 atoms, 8 bands): from 3 s (42 irreducible k-points) to 15 s (1,620 irreducible k-points) on 4 vCPUs (Intel Xeon), summing to 32 s.", "Together these used 2.4 vCPU-hours."]}}